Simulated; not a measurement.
{"series": "A radical breaks one of a surface atom's bonds (the surface: Si(111), with one F on each top Si atom; the site: 1; the bond: to *Si (a back bond); the atom's end groups: F₂; the atom's bonds to the solid: 2; the atom that the radical attacks: the reacting one; the earlier steps: 1 × F₂)", "what_changes": "the etchant", "about": "These values are gathered from the members' own records, and the series may have further members that aren't given here. A pair of members is compared in the methods that have both. The methods disagree on it if two put it in opposite orders, each by more than any stated margin, and it's otherwise too close to tell if one is within that margin. Signs are counted likewise. A percentage is null where the mean size is within the margin. Agreement between methods doesn't show that they're right.", "quantities": [{"quantity": "the largest rise on the whole way from the reactants to the products, any desorption included, in eV", "methods_and_checks": ["Plane-wave PAW DFT on slabs in the DFT code, with no zero-point terms. A learned potential proposed the structures, r²SCAN+rVV10 converged them, and any other method is a single point on those. For five abstractions of H from silanes and germane by H or Br atoms in the gas, whose measured activation energies are 0.03 to 0.22 eV, r²SCAN+rVV10 and HSE06-D3(BJ) gave no barrier, and CCSD(T) on r²SCAN+rVV10's paths was 67% too low, so all missed our mark. The highest step of one atom's removal didn't predict the measured activation energies of eight whole etches of Si and SiO₂, and missed our mark. Three of those, all by halogens or their atoms, had a stage for which no path to a stable product was found, and the other five were off by 0.8 eV on average (about 80%). RPBE has no dispersion term, so can put a state that dispersion binds, as it does a large adsorbed molecule, far too high. The methods' agreement is therefore also counted without it. A value “on a cluster” is a hybrid's on the slab, corrected to the named method on a cluster that is cut from it, and so isn't independent of that hybrid's."], "members": [{"member": "Br", "note": "A path with no barrier was found. The rise from the adsorbed complex is unknown. In the surface before the step F74 lies 1.7 Å under Si46, where it may not get directly from the gas. Its path was found by leading the etchant in along one line, and a free one may react elsewhere first."}, {"member": "Cl", "note": "No saddle was found. Its own record lists a doubt. In the surface before the step F74 lies 1.7 Å under Si46, where it may not get directly from the gas. Its path was found by leading the etchant in along one line, and a free one may react elsewhere first.", "r²SCAN+rVV10": 0.0}, {"member": "F", "note": "No saddle was found. Its own record lists a doubt. In the surface before the step F74 lies 1.7 Å under Si46, where it may not get directly from the gas. Its path was found by leading the etchant in along one line, and a free one may react elsewhere first.", "r²SCAN+rVV10": 0.0}, {"member": "H", "note": "No saddle was found. Its own record lists a doubt. In the surface before the step F74 lies 1.7 Å under Si46, where it may not get directly from the gas. Its path was found by leading the etchant in along one line, and a free one may react elsewhere first.", "r²SCAN+rVV10": 0.0}]}, {"quantity": "the reaction energy, in eV", "methods_and_checks": ["Plane-wave PAW DFT on slabs in the DFT code, with no zero-point terms. A learned potential proposed the structures, r²SCAN+rVV10 converged them, and any other method is a single point on those. For five abstractions of H from silanes and germane by H or Br atoms in the gas, whose measured activation energies are 0.03 to 0.22 eV, r²SCAN+rVV10 and HSE06-D3(BJ) gave no barrier, and CCSD(T) on r²SCAN+rVV10's paths was 67% too low, so all missed our mark. The highest step of one atom's removal didn't predict the measured activation energies of eight whole etches of Si and SiO₂, and missed our mark. Three of those, all by halogens or their atoms, had a stage for which no path to a stable product was found, and the other five were off by 0.8 eV on average (about 80%). RPBE has no dispersion term, so can put a state that dispersion binds, as it does a large adsorbed molecule, far too high. The methods' agreement is therefore also counted without it. A value “on a cluster” is a hybrid's on the slab, corrected to the named method on a cluster that is cut from it, and so isn't independent of that hybrid's."], "members": [{"member": "Br", "note": "Its own record lists a doubt. In the surface before the step F74 lies 1.7 Å under Si46, where it may not get directly from the gas.", "r²SCAN+rVV10": -1.75, "CCSD(T) on a cluster": -1.53, "HSE06-D3(BJ)": -1.64, "rev-vdW-DF2": -1.64, "RPBE": -1.29, "ωB97M-V on a cluster": -1.52}, {"member": "Cl", "note": "Its own record lists a doubt. In the surface before the step F74 lies 1.7 Å under Si46, where it may not get directly from the gas.", "r²SCAN+rVV10": -2.39, "CCSD(T) on a cluster": -2.15, "HSE06-D3(BJ)": -2.26, "rev-vdW-DF2": -2.27, "RPBE": -1.96, "ωB97M-V on a cluster": -2.26}, {"member": "F", "note": "Its own record lists a doubt. In the surface before the step F74 lies 1.7 Å under Si46, where it may not get directly from the gas.", "r²SCAN+rVV10": -4.35, "CCSD(T) on a cluster": -4.21, "HSE06-D3(BJ)": -4.09, "rev-vdW-DF2": -4.36, "RPBE": -3.97, "ωB97M-V on a cluster": -4.19}, {"member": "H", "note": "Its own record lists a doubt. In the surface before the step F74 lies 1.7 Å under Si46, where it may not get directly from the gas.", "r²SCAN+rVV10": -1.56, "CCSD(T) on a cluster": -1.51, "HSE06-D3(BJ)": -1.47, "rev-vdW-DF2": -1.61, "RPBE": -1.47, "ωB97M-V on a cluster": -1.5}], "agreement": {"margin": 0.03, "all methods but CCSD(T) on a cluster and RPBE and ωB97M-V on a cluster": {"on_each_member's_sign": {"agree": 4, "disagree": 0}, "on_each_pair's_order": {"agree": 5, "disagree": 0, "too_close_to_tell": 1}}, "all methods": {"on_each_member's_sign": {"agree": 4, "disagree": 0}, "on_each_pair's_order": {"agree": 5, "disagree": 1}}, "HSE06-D3(BJ) against r²SCAN+rVV10": {"on_each_member's_sign": {"agree": 4, "disagree": 0}, "on_each_pair's_order": {"agree": 6, "disagree": 0}, "mean_difference": 0.148, "mean_absolute_difference_as_percent_of_the_mean_size": 5.9, "mean_absolute_difference_in_changes_between_members_as_percent_of_their_mean_size": 5.9}, "rev-vdW-DF2 against r²SCAN+rVV10": {"on_each_member's_sign": {"agree": 4, "disagree": 0}, "on_each_pair's_order": {"agree": 5, "disagree": 0, "too_close_to_tell": 1}, "mean_difference": 0.0425, "mean_absolute_difference_as_percent_of_the_mean_size": 2.9, "mean_absolute_difference_in_changes_between_members_as_percent_of_their_mean_size": 7.0}, "CCSD(T) on a cluster against r²SCAN+rVV10": {"on_each_member's_sign": {"agree": 4, "disagree": 0}, "on_each_pair's_order": {"agree": 5, "disagree": 0, "too_close_to_tell": 1}, "mean_difference": 0.162, "mean_absolute_difference_as_percent_of_the_mean_size": 6.5, "mean_absolute_difference_in_changes_between_members_as_percent_of_their_mean_size": 7.2}, "RPBE against r²SCAN+rVV10": {"on_each_member's_sign": {"agree": 4, "disagree": 0}, "on_each_pair's_order": {"agree": 5, "disagree": 1}, "mean_difference": 0.34, "mean_absolute_difference_as_percent_of_the_mean_size": 13.5, "mean_absolute_difference_in_changes_between_members_as_percent_of_their_mean_size": 12.9}, "ωB97M-V on a cluster against r²SCAN+rVV10": {"on_each_member's_sign": {"agree": 4, "disagree": 0}, "on_each_pair's_order": {"agree": 5, "disagree": 0, "too_close_to_tell": 1}, "mean_difference": 0.145, "mean_absolute_difference_as_percent_of_the_mean_size": 5.8, "mean_absolute_difference_in_changes_between_members_as_percent_of_their_mean_size": 6.0}}}]}